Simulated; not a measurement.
{"formula": "Ca2NiTe4O10Cl2", "space_group": "P-1", "property": "relaxed structure and formation energy", "method": {"name": "r²SCAN+U (U = 2.4 eV on Ni)", "program": "our DFT code", "known_error": "On oxides and halides with a U in our tests, it missed measured formation enthalpies by 0.03 eV per atom and volumes by 1% on average. Its competing phases and elements may have used any of our builds. Put on one zero, their energies agreed within 0.13 meV per atom in nine of ten, but about one magnetic run in fifty ended in another state."}, "notes": ["A learned potential took the relaxation's first steps, and DFT finished it. No distortion of lower symmetry was looked for, except any that an order of spins or orbitals brings, so the crystal may be unstable against one.", "The values with spin–orbit coupling rest on a further run, with no atom moved and the spins started along c. All the others leave it out. In our tests on six compounds, our DFT code and VASP differed by 0.01 eV per atom on average in the coupling's effect on the formation energy.", "The hull is built from a list of measured and predicted phases of these elements, in the same method. Most of those were relaxed by a learned potential and then loosely by DFT, which in a few left the potential's cell as it was.", "The energies of the metals with a U, and of O₂, F₂ and Cl₂, each have a shift that is fitted to measured formation enthalpies.", "A label such as Te1 counts that element's sites, in the structure's order.", "Our list of phases has no other structure of this formula, so none was compared.", "In our tests on oxides of divalent Mn or Ni, the gap in r²SCAN with a U was mostly too narrow, by up to 1.8 eV.", "r²SCAN+U can choose the wrong magnetic order, or give one to a crystal that really has none."], "caution": "Some of these results are doubtful; see the notes after them.", "values": {"formation_energy_eV_per_atom": -1.758, "energy_above_hull_meV_per_atom": 0, "band_gap_eV": 3.47, "gap_is_direct": false, "least_direct_gap_eV": 3.75, "density_g_per_cm3": 4.63, "volume_Å3_per_atom": 16.6, "magnetic_order": "ferromagnetic", "kind_of_order_is_decided_in_this_method": false, "net_moment_μB_per_formula_unit": 2.0, "formation_energy_with_spin_orbit_eV_per_atom": -1.747, "band_gap_with_spin_orbit_eV": 3.44, "dimensions_of_bonding": 3, "is_polar": false, "nearest_neighbours_Å": {"Te–O": 1.84, "Ni–O": 2.01, "Ca–O": 2.28, "Ni–Cl": 2.48}, "neighbours": {"Ca": "7 O at 2.28 to 2.61 Å, 1 Ni at 3.28 Å and 1 Cl at 3.33 Å", "Ni": "4 O (2 at 2.01 and 2 at 2.07 Å) and 2 Cl at 2.48 Å [NiO₄Cl₂ octahedron, angles 83 to 97°]", "Te1": "3 O (1 at 1.85, 1 at 1.89 and 1 at 1.95 Å) [TeO₃ trigonal pyramid]", "Te2": "4 O at 1.84 to 2.16 Å", "Cl": "1 Ni at 2.48 Å and 1 Ca at 3.33 Å", "O1 and O4": "1 Te at 1.85 to 1.89 Å, 1 Ni at 2.01 to 2.07 Å (Te–O–Ni 110 to 118°) and 1 Ca at 2.31 to 2.58 Å", "O2": "1 Te at 1.84 Å and 2 Ca at 2.28 and 2.43 Å", "O3": "2 Te at 1.94 and 2.08 Å (104° apart) and 1 Ca at 2.35 Å", "O5": "2 Te at 1.95 and 2.16 Å (122° apart) and 2 Ca at 2.57 and 2.61 Å"}, "shortest_distances_of_other_pairs_Å": {"Ca–Te": 3.54, "Ca–Ca": 3.61}, "lowest_mixture_of_other_formulas": [{"formula": "Ca4Te3O8Cl4", "space_group": "C2", "share_of_atoms": 0.441, "formation_energy_eV_per_atom": -2.245, "structure_is_by_analogy": true}, {"formula": "Ni2Te3O8", "space_group": "C2/c", "share_of_atoms": 0.342, "formation_energy_eV_per_atom": -1.225, "structure_is_from": "the Materials Project"}, {"formula": "Te6O11Cl2", "space_group": "Cmcm", "share_of_atoms": 0.118, "formation_energy_eV_per_atom": -1.121, "structure_is_from": "the Materials Project"}, {"formula": "CaTe2O5", "space_group": "P2_1/c", "share_of_atoms": 0.099, "formation_energy_eV_per_atom": -1.85, "structure_is_from": "the Materials Project"}], "energy_above_that_mixture_meV_per_atom": -33}, "structure": {"cell": {"a": 5.497, "b": 7.191, "c": 8.737, "alpha": 70.41, "beta": 79.45, "gamma": 77.47}, "sites": [["Ca", "2i", 0.1688, 0.0995, 0.6052], ["Ni", "1a", 0, 0, 0], ["Te", "2i", 0.3903, 0.1811, 0.1095], ["Te", "2i", 0.3895, 0.5856, 0.6484], ["Cl", "2i", 0.1125, 0.6372, 0.1437], ["O", "2i", 0.1117, 0.0556, 0.1849], ["O", "2i", 0.1669, 0.7972, 0.5394], ["O", "2i", 0.3321, 0.3991, 0.5246], ["O", "2i", 0.3501, 0.0438, 0.8728], ["O", "2i", 0.4503, 0.1797, 0.3236]], "relaxed_in": "r²SCAN+U (U = 2.4 eV on Ni)", "before_relaxation": {"source": "a calculated one from the Open Quantum Materials Database", "space_group": "P-1", "cell": {"a": 5.464, "b": 7.136, "c": 8.683, "alpha": 69.58, "beta": 79.24, "gamma": 77.32}, "sites": [["Ca", "2i", 0.1738, 0.0978, 0.6007], ["Ni", "1a", 0, 0, 0], ["Te", "2i", 0.3885, 0.1837, 0.1009], ["Te", "2i", 0.3892, 0.5788, 0.6539], ["Cl", "2i", 0.1192, 0.626, 0.1383], ["O", "2i", 0.1075, 0.0526, 0.1854], ["O", "2i", 0.1646, 0.7966, 0.5417], ["O", "2i", 0.3267, 0.4003, 0.5226], ["O", "2i", 0.3499, 0.0518, 0.874], ["O", "2i", 0.4535, 0.1805, 0.3187]]}}, "notes_on_the_results": {"notes": ["Another state ties with parallel spins, which are shown by convention.", "The lowest orders that were compared lie within 1 meV per magnetic atom of each other, so in this method the crystal would order only below about 10 K, if at all, unless other pairs of spins couple more strongly.", "Through its 1 Cl and 7 O, Ca shares a face with 1 Ni, edges with 2 Ca and 3 Te, and corners with 4 Te. Through its 2 Cl and 4 O, Ni shares faces with 2 Ca, and corners with 4 Te. Through its 3 O, Te1 shares an edge with 1 Ca, and corners with 2 Ca, 2 Ni and 1 Te (Te–O–Te 122°). Through its 4 O, Te2 shares edges with 2 Ca and 1 Te, and corners with 2 Ca and 1 Te (Te–O–Te 122°).", "The formation energy is relative to fcc Ca, Ni's fitted energy, trigonal Te, Cl₂'s fitted energy and O₂'s fitted energy.", "The magnetic order is undecided, since the lowest states are too close to rank with confidence.", "The gap depends on the order: in r²SCAN+U and on the same k-points, another state, with opposed spins and no net moment, has a gap that is 0.14 eV wider.", "Occupations of the d shells' natural orbitals, out of 1 for each spin, with U = 2.4 eV on Ni: Ni, majority 1.00 × 3, 0.99 × 2 and minority 1.00 × 3, 0.16, 0.14.", "The band gap runs from the top of the valence bands at the zone-boundary point k = (0, 0.5, 0) in the majority spin to the bottom of the conduction bands at the zone-boundary point k = (0.5, 0.5, 0.5) in the other. The least direct gap within one spin lies at a point near k = (0.46, 0.56, 0.51). Here k is in the reciprocal axes of the conventional cell."]}, "run_times": {"relaxation_and_ground_state": ["The learned potential PET-OMat, first guess at the structure, which DFT may not use (19 atoms): 9 s on 4 vCPUs (Intel Xeon).", "Our DFT code, r²SCAN+U single point, 15 runs (spin-polarised): from 9 s (19 atoms, 48 k-points, light settings) to 42 s (38 atoms, 60 k-points) on 16 vCPUs (AMD EPYC), summing to 4.1 min.", "Our DFT code, r²SCAN+U single point (19 atoms, 45 k-points, light settings): 17 s on 4 vCPUs (AMD EPYC).", "Our DFT code, r²SCAN+U relaxation (19 atoms, 45 k-points, spin-polarised, 8 steps): 38 s on 16 vCPUs (AMD EPYC).", "Our DFT code, r²SCAN+U single point with band energies, 4 runs (19 atoms, spin-polarised): from 13 s (24 k-points, bands at 14 k-points) to 50 s (120 k-points, bands at 101 k-points) on 16 vCPUs (AMD EPYC), summing to 1.9 min.", "Our DFT code, r²SCAN+U+SOC single point with band energies (19 atoms, 24 k-points, bands at 14 k-points): 1.8 min on 16 vCPUs (AMD EPYC).", "Together these used 2.3 vCPU-hours."]}}